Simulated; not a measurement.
{"series": "Exchange of hydroxide, oxide or water for NH₂OH, to give M(IV) with 1 × hydroxylamine, at a net charge of 0", "what_changes": "the element M", "about": "These values are gathered from the members' own records, and the series may have further members that aren't given here. A pair of members is compared in the methods that have both. The methods disagree on it if two put it in opposite orders, each by more than any stated margin, and it's otherwise too close to tell if one is within that margin. Signs are counted likewise. A percentage is null where the mean size is within the margin. Agreement between methods doesn't show that they're right.", "quantities": [{"quantity": "log₁₀ K of exchange, with 12 outer waters", "methods_and_checks": ["Single points in def2-TZVPD and SMD water, with any CCSD(T) in a local approximation (DLPNO) and near its basis limit, on B3LYP-D4's structures and vibrations of the lowest forms that a learned potential proposed, at 25 °C. Any CCSD(T) has ωB97M-V's outer waters. All methods share their arrangements, which scatter by about 6 kJ/mol a solute, so small differences between members may be chance. We found too few measured constants of this sort to check it. As a rough guide, this is the check of our binding constants. Against 553 binding constants that were measured, or follow from measured constants, ωB97M-V's values with 12 outer waters were 2.5 powers of ten off on average (50% of their mean size), with a mean error of +1.8.", {"for": ["Ti"], "about": "The local approximation can err more for a metal's oxo ions than for other species. On seven such reactions it was within 0.04 eV of canonical CCSD(T) for four, and off by 1.0, 2.2 and 2.3 powers of ten for the rest, the last being for HMnO₄'s pKa with no outer waters, which it puts at −2.0 against the canonical −4.3 (about 50% off)."}], "members": [{"member": "Ti", "note": "[Ti(OH)₄(H₂O)₂] + NH₂OH ⇌ [Ti(NH₂O)(OH)₃(H₂O)] + 2 H₂O.", "ωB97M-V": 5.9, "PBE0-D3(BJ)": 7.5, "r²SCAN-D4": 6.1, "CCSD(T)": 6.5}, {"member": "Zr", "note": "[Zr(OH)₄(H₂O)₂] + NH₂OH ⇌ [Zr(NH₂O)(OH)₃(H₂O)₂] + H₂O.", "ωB97M-V": 3.7, "PBE0-D3(BJ)": 3.9, "r²SCAN-D4": 3.8, "CCSD(T)": 4.1}, {"member": "Sn", "note": "[Sn(OH)₄(H₂O)₂] + NH₂OH ⇌ [Sn(NH₂OH)(OH)₄(H₂O)] + H₂O.", "ωB97M-V": 0.9, "PBE0-D3(BJ)": 1.4, "r²SCAN-D4": 0.0, "CCSD(T)": 1.1}, {"member": "Hf", "note": "[Hf(OH)₄(H₂O)₂] + NH₂OH ⇌ [Hf(NH₂O)(OH)₃(H₂O)₂] + H₂O.", "ωB97M-V": 5.6, "PBE0-D3(BJ)": 6.0, "r²SCAN-D4": 6.1, "CCSD(T)": 6.2}], "agreement": {"margin": 0.5, "all methods": {"on_each_member's_sign": {"agree": 3, "disagree": 0, "too_close_to_tell": 1}, "on_each_pair's_order": {"agree": 5, "disagree": 0, "too_close_to_tell": 1}}, "PBE0-D3(BJ) against ωB97M-V": {"on_each_member's_sign": {"agree": 4, "disagree": 0}, "on_each_pair's_order": {"agree": 5, "disagree": 0, "too_close_to_tell": 1}, "mean_difference": 0.675, "mean_absolute_difference_as_percent_of_the_mean_size": 16.8, "mean_absolute_difference_in_changes_between_members_as_percent_of_their_mean_size": 25.4}, "r²SCAN-D4 against ωB97M-V": {"on_each_member's_sign": {"agree": 3, "disagree": 0, "too_close_to_tell": 1}, "on_each_pair's_order": {"agree": 5, "disagree": 0, "too_close_to_tell": 1}, "mean_difference": -0.025, "mean_absolute_difference_as_percent_of_the_mean_size": 10.6, "mean_absolute_difference_in_changes_between_members_as_percent_of_their_mean_size": 25.4}, "CCSD(T) against ωB97M-V": {"on_each_member's_sign": {"agree": 4, "disagree": 0}, "on_each_pair's_order": {"agree": 5, "disagree": 0, "too_close_to_tell": 1}, "mean_difference": 0.45, "mean_absolute_difference_as_percent_of_the_mean_size": 11.2, "mean_absolute_difference_in_changes_between_members_as_percent_of_their_mean_size": 8.3}}}, {"quantity": "log₁₀ K of exchange, with no outer waters", "methods_and_checks": ["Single points in def2-TZVPD and SMD water, with any CCSD(T) in a local approximation (DLPNO) and near its basis limit, on B3LYP-D4's structures and vibrations of the lowest forms that a learned potential proposed, at 25 °C. Each species' form was chosen by ωB97M-V, allowing for outer waters, and so needn't be its lowest without them, or in another method. We found too few measured constants of this sort to check it. As a rough guide, this is the check of our binding constants. Against 553 binding constants that were measured, or follow from measured constants, ωB97M-V's values with no outer waters were 9.3 powers of ten off on average (185% of their mean size), with a mean error of +9.3.", {"for": ["Ti"], "about": "The local approximation can err more for a metal's oxo ions than for other species. On seven such reactions it was within 0.04 eV of canonical CCSD(T) for four, and off by 1.0, 2.2 and 2.3 powers of ten for the rest, the last being for HMnO₄'s pKa with no outer waters, which it puts at −2.0 against the canonical −4.3 (about 50% off)."}], "members": [{"member": "Ti", "note": "[Ti(OH)₄(H₂O)₂] + NH₂OH ⇌ [Ti(NH₂O)(OH)₃(H₂O)] + 2 H₂O.", "ωB97M-V": 7.5, "PBE0-D3(BJ)": 9.0, "r²SCAN-D4": 8.3, "LC-ωPBE-D3(BJ)": 9.1, "CCSD(T)": 8.1}, {"member": "Zr", "note": "[Zr(OH)₄(H₂O)₂] + NH₂OH ⇌ [Zr(NH₂O)(OH)₃(H₂O)₂] + H₂O.", "ωB97M-V": 1.4, "PBE0-D3(BJ)": 2.0, "r²SCAN-D4": 2.6, "LC-ωPBE-D3(BJ)": 1.6, "CCSD(T)": 1.8}, {"member": "Sn", "note": "[Sn(OH)₄(H₂O)₂] + NH₂OH ⇌ [Sn(NH₂OH)(OH)₄(H₂O)] + H₂O.", "ωB97M-V": 3.3, "PBE0-D3(BJ)": 4.5, "r²SCAN-D4": 4.0, "LC-ωPBE-D3(BJ)": 4.2, "CCSD(T)": 3.5}, {"member": "Hf", "note": "[Hf(OH)₄(H₂O)₂] + NH₂OH ⇌ [Hf(NH₂O)(OH)₃(H₂O)₂] + H₂O.", "ωB97M-V": 2.4, "PBE0-D3(BJ)": 2.6, "r²SCAN-D4": 3.3, "LC-ωPBE-D3(BJ)": 2.6, "CCSD(T)": 3.1}], "agreement": {"margin": 0.5, "all methods": {"on_each_member's_sign": {"agree": 4, "disagree": 0}, "on_each_pair's_order": {"agree": 5, "disagree": 0, "too_close_to_tell": 1}}, "PBE0-D3(BJ) against ωB97M-V": {"on_each_member's_sign": {"agree": 4, "disagree": 0}, "on_each_pair's_order": {"agree": 6, "disagree": 0}, "mean_difference": 0.875, "mean_absolute_difference_as_percent_of_the_mean_size": 24.0, "mean_absolute_difference_in_changes_between_members_as_percent_of_their_mean_size": 23.4}, "r²SCAN-D4 against ωB97M-V": {"on_each_member's_sign": {"agree": 4, "disagree": 0}, "on_each_pair's_order": {"agree": 6, "disagree": 0}, "mean_difference": 0.9, "mean_absolute_difference_as_percent_of_the_mean_size": 24.7, "mean_absolute_difference_in_changes_between_members_as_percent_of_their_mean_size": 8.3}, "LC-ωPBE-D3(BJ) against ωB97M-V": {"on_each_member's_sign": {"agree": 4, "disagree": 0}, "on_each_pair's_order": {"agree": 6, "disagree": 0}, "mean_difference": 0.725, "mean_absolute_difference_as_percent_of_the_mean_size": 19.9, "mean_absolute_difference_in_changes_between_members_as_percent_of_their_mean_size": 25.5}, "CCSD(T) against ωB97M-V": {"on_each_member's_sign": {"agree": 4, "disagree": 0}, "on_each_pair's_order": {"agree": 5, "disagree": 0, "too_close_to_tell": 1}, "mean_difference": 0.475, "mean_absolute_difference_as_percent_of_the_mean_size": 13.0, "mean_absolute_difference_in_changes_between_members_as_percent_of_their_mean_size": 8.9}}}, {"quantity": "the product's shortest bond from the centre to that ligand, in Å", "methods_and_checks": ["B3LYP-D4 in C-PCM water, with no outer waters. Each species' form was chosen by ωB97M-V, allowing for outer waters, and so needn't be its lowest without them, or in another method."], "members": [{"member": "Ti", "note": "In [Ti(NH₂O)(OH)₃(H₂O)].", "B3LYP-D4": 1.905}, {"member": "Zr", "note": "In [Zr(NH₂O)(OH)₃(H₂O)₂].", "B3LYP-D4": 2.083}, {"member": "Sn", "note": "In [Sn(NH₂OH)(OH)₄(H₂O)].", "B3LYP-D4": 2.305}, {"member": "Hf", "note": "In [Hf(NH₂O)(OH)₃(H₂O)₂].", "B3LYP-D4": 2.085}]}]}